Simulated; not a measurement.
{"formula": "Rb2SbBrCl6", "space_group": "P-1", "property": "Bader charges", "method": {"name": "r²SCAN+rVV10, with Bader's analysis of the density", "program": "our DFT code", "known_error": "In our tests on over 100 crystals, our DFT code's and VASP's mean charges of an element differed by 0.01 e in the median, and by about 0.3 e at most, in perchlorates, where our DFT code's match a calculation with all the electrons."}, "notes": ["Sites are numbered by element in the order of the structure's list, and are given only where an element's atoms differ by 0.05 e or more.", "A Bader charge is not an oxidation state: in a salt it's usually smaller, and in an alloy it also counts how the atoms share the space.", "Our own script averages the atoms' charges, and gives any maximum of the density on a bond between two like atoms of a non-metal or metalloid to those atoms.", "The values leave out spin–orbit coupling."], "caution": "The crystal's structure or ground state is in some doubt; see the notes after the results.", "structure": {"cell": {"a": 6.901, "b": 6.998, "c": 7.091, "alpha": 98.59, "beta": 86.23, "gamma": 92.48}, "sites": [["Rb", "1a", 0, 0, 0], ["Rb", "1f", 0.5, 0, 0.5], ["Sb", "1e", 0.5, 0.5, 0], ["Br", "1b", 0, 0, 0.5], ["Cl", "2i", 0.2543, 0.6761, 0.1994], ["Cl", "2i", 0.2687, 0.3898, 0.7663], ["Cl", "2i", 0.4149, 0.2168, 0.1515]], "relaxed_in": "r²SCAN+rVV10", "starting_structure": "a calculated one from the Alexandria database"}, "values": {"mean_charges_e": {"Rb": 0.88, "Sb": 2.29, "Br": -0.7, "Cl": -0.56}, "charges_of_unlike_sites_e": {"Cl1": -0.54, "Cl2": -0.54, "Cl3": -0.6}, "mean_basin_volumes_Å3": {"Rb": 28.6, "Sb": 12.6, "Br": 42.8, "Cl": 32.1}}, "ground_state": {"method": "r²SCAN+rVV10", "program": "our DFT code", "energy_above_hull_meV_per_atom": 62, "magnetic_order": "none"}, "notes_on_the_results": {"notes": ["The basins leave out 10% of the cell, where the density is under 0.001 electrons per bohr³.", "The remaining notes are on the crystal's structure and ground state.", "The crystal's relaxation moved far from the starting structure.", "At its size, the gap in r²SCAN+rVV10 is typically 20 to 40% too narrow, by our tests, and can be under half the real one."]}, "run_times": {"this_property": ["Our DFT code, r²SCAN+rVV10 single point with Bader charges (10 atoms, 128 k-points): 27 s on 16 vCPUs (Intel Xeon)."]}}